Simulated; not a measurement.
{"formula": "Nb2SnC", "space_group": "P6_3/mmc", "property": "relaxed structure and ground state", "method": {"name": "r²SCAN+D3", "program": "dft", "in_general": "The crystal is relaxed with density functional theory in a plane-wave PAW code, using r²SCAN+D3, with spin. That is r²SCAN, a meta-GGA functional, with the D3(BJ) correction for dispersion forces. DFT starts from a learned potential's guess (PET-MAD or PET-OMat) where that lies near the starting structure, and from the starting structure too where the guess goes far. A few collinear magnetic orders are tried wherever a moment survives, and the relaxation keeps the starting symmetry unless such an order lowers it. All this is at 0 K, for perfectly ordered crystals, without zero-point energy, spin–orbit coupling or a Hubbard U. D3 adds an attraction between pairs of atoms, whose strength goes by their elements and their numbers of neighbours. It is used with Becke–Johnson damping and without its three-body term. D4 has one, but its pair terms differ too, since they depend on charges and have other fitted numbers. In the binding between layers, chains or molecules, that difference outweighed the triples in about half of 38 crystals that we compared. For some elements the pairs' strength can change abruptly with the number of neighbours, which put steps of up to 75 meV per atom in the energies of their measured crystals as we scaled the cells. Such steps turned up with Cr, Mn, Fe, Co, Ni, Ge, Mo, Tc, Ru, Pd, In, Sn, W, Re, Tl and Pb, though seldom with some of them.", "caveats": ["Grey tin, the reference for Sn, really lies about 0.02 eV per atom below white tin, the metal (Mehl et al., arXiv:2010.07168), and r²SCAN makes that 0.13. So a metal's formation energy can be about 0.1 eV too high for each Sn atom, as our fit to measured intermetallics also finds, with a wide scatter. That changes its energy above competing phases only as far as elemental Sn is one of those competing phases."]}, "notes": ["Grey tin, the reference for Sn, really lies about 0.02 eV per atom below white tin, the metal (Mehl et al., arXiv:2010.07168), and r²SCAN makes that 0.13. So a metal's formation energy can be about 0.1 eV too high for each Sn atom, as our fit to measured intermetallics also finds, with a wide scatter. That changes its energy above competing phases only as far as elemental Sn is one of those competing phases.", "The dispersion term of r²SCAN+D3 can change abruptly with an atom's number of neighbours. As we scaled measured crystals' cells, this put steps of up to 6 meV per atom in the energies of some with Sn. We didn't check this crystal or its elements' references for such a step. One could make its cell and energy wrong."], "values": {"volume_Å3_per_atom": 15.68, "density_g_per_cm3": 8.38, "formation_energy_eV_per_atom": -0.506, "band_gap_eV": 0.0, "magnetic_order": "none"}, "structure": {"cell": {"a": 3.247, "c": 13.735}, "sites": [["Nb", "4f", "1/3", "2/3", 0.583], ["Sn", "2c", "1/3", "2/3", 0.25], ["C", "2a", 0, 0, 0]], "relaxed_in": "r²SCAN+D3", "starting_structure": "a calculated one from the Materials Project", "before_relaxation": {"space_group": "P6_3/mmc", "cell": {"a": 3.283, "c": 13.769}, "sites": [["Nb", "4f", "1/3", "2/3", 0.5833], ["Sn", "2c", "1/3", "2/3", 0.25], ["C", "2a", 0, 0, 0]]}}, "notes_on_the_results": {"notes": ["Relaxed Nb₂SnC: space group P6_3/mmc, 8 atoms in the primitive cell, 15.68 Å³ per atom, 8.38 g/cm³", "Neighbours: Nb has 3 C at 2.19 Å, 9 Nb (3 at 2.95 and 6 at 3.25 Å) and 3 Sn at 2.96 Å. Sn has 6 Nb at 2.96 Å and 6 Sn at 3.25 Å [anticuboctahedron]. C has 6 Nb at 2.19 Å [CNb₆ octahedron, angles 85 to 95°].", "Formation energy: −0.506 eV per atom, from bcc Nb (space group Im-3m), grey Sn (space group Fd-3m) and graphite (space group P6_3/mmc).", "Magnetism: no moments. No lower state came from starting with parallel spins.", "Band gap (r²SCAN+D3): none, so it is a metal. The density of states at the Fermi level, averaged over about 0.1 eV, is 0.40 per eV per atom."]}, "run_times": {"this_calculation": ["r²SCAN+D3 single point, 5 runs (8 atoms): from 4 s (98 k-points, spin-polarised) to 8 s (900 k-points) on 4 vCPUs (AMD EPYC), summing to 26 s.", "r²SCAN+D3 relaxation (8 atoms, 432 k-points, 6 steps): 11 s on 4 vCPUs (AMD EPYC).", "r²SCAN+D3 relaxation (8 atoms, 900 k-points, 4 steps): 12 s on 16 vCPUs (AMD EPYC).", "r²SCAN+D3 single point with band energies (8 atoms, 432 k-points, bands at 150 k-points): 9 s on 4 vCPUs (AMD EPYC).", "s-dftd3, D3 dispersion energies at several volumes (8 atoms): 1 s on 4 vCPUs (AMD EPYC).", "Together these used 6.3 vCPU-minutes."]}}